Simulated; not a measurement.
{"formula": "Li5CrCl8", "space_group": "Cmmm", "property": "electronic permittivity and Born charges", "method": {"name": "HSE06 perturbation theory, with the ions held, on the structure from r²SCAN+U (U = 1 eV on Cr), in its magnetic order", "program": "dft", "known_error": "In our tests of HSE06 on 15 magnetic insulators, beside four in which it gave no value or didn't finish, the electronic permittivity was typically 6% from the measured one, and no crystal's mean error was much over 10%, except in two compounds of Eu, whose values were 20 and 51% too high."}, "notes": ["The indices and the reflectance, at normal incidence, hold well below the gap and above the vibrations, and the polarisability is by Clausius and Mossotti's relation. A single permittivity is a mean over directions, and the single index and the reflectance follow from the mean electronic permittivity. The principal indices are listed lowest first, and the birefringence is their spread.", "Tensors have x along a and y in the plane of a and b, and a Born tensor is that of the atom at its site's listed position, with a row for each direction of the field. An element's sites are numbered in the structure's order.", "The structure's stability wasn't tested in HSE06.", "The remaining notes are on the crystal's structure and ground state.", "In our tests on five chlorides and bromides, the gap in r²SCAN with a U was up to 1.5 eV too narrow.", "r²SCAN+U can choose the wrong magnetic order, or give one to a crystal that really has none."], "caution": "Some of these results are doubtful; see the notes after them.", "structure": {"cell": {"a": 7.239, "b": 10.158, "c": 7.229}, "sites": [["Li", "2a", 0, 0, 0], ["Li", "8m", 0.25, 0.25, 0.233], ["Cr", "2d", 0, 0, 0.5], ["Cl", "4i", 0, 0.2482, 0], ["Cl", "4j", 0, 0.233, 0.5], ["Cl", "8o", 0.2303, 0, 0.2683]], "relaxed_in": "r²SCAN+U (U = 1 eV on Cr)", "starting_structure": "a calculated one from the Materials Project"}, "values": {"electronic_permittivity": 2.98, "refractive_index": 1.73, "principal_refractive_indices": [1.707, 1.725, 1.746], "birefringence": 0.039, "reflectance_below_the_gap": 0.071, "electronic_polarisability_Å3_per_formula_unit": 25.2, "electronic_permittivity_tensor": [[2.91, 0, 0], [0, 2.98, 0], [0, 0, 3.05]], "born_charges_e": [{"site": "Li1", "mean": 1.1, "tensor": [[0.71, 0, 0], [0, 1.09, 0], [0, 0, 1.49]]}, {"site": "Li2", "mean": 1.18, "tensor": [[1.19, 0.3, 0], [0.3, 1.17, 0], [0, 0, 1.19]]}, {"site": "Cr", "mean": 2.39, "tensor": [[2.17, 0, 0], [0, 2.39, 0], [0, 0, 2.59]]}, {"site": "Cl1", "mean": -1.16, "tensor": [[-1.24, 0, 0], [0, -0.89, 0], [0, 0, -1.35]]}, {"site": "Cl2", "mean": -0.99, "tensor": [[-0.8, 0, 0], [0, -1.37, 0], [0, 0, -0.82]]}, {"site": "Cl3", "mean": -0.98, "tensor": [[-0.89, 0, 0.39], [0, -0.91, 0], [0.4, 0, -1.13]]}]}, "ground_state": {"method": "r²SCAN+U", "program": "dft", "energy_above_hull_meV_per_atom": 0, "magnetic_order": "ferromagnetic", "kind_of_order_is_decided_in_this_method": false}, "notes_on_the_results": {"notes": ["Those differ slightly, which adds to the error of any difference between the runs, and can by itself fail a check.", "The field's k-mesh was a little too coarse. So HSE06's response is corrected by half of the change that PBEsol+U shows from that mesh to a converged one, since HSE06's electronic permittivity changed by about that share in our tests. Uncorrected, the mean electronic permittivity is 2.95.", "The remaining notes are on the crystal's structure and ground state.", "The magnetic order is undecided, since the lowest states are too close to rank with confidence.", "The gap depends on the order: in r²SCAN+U and on the same k-points, another state, with opposed spins and no net moment, has a gap that is 0.07 eV wider."]}, "run_times": {"this_property": ["HSE06 single point (14 atoms, 8 k-points, spin-polarised): 12 s on 16 vCPUs (Intel Xeon).", "HSE06 DFPT permittivity and Born charges with their ground state (14 atoms, 8 k-points, spin-polarised): 6.7 min on 16 vCPUs (AMD EPYC).", "PBEsol+U single point (14 atoms, 48 k-points, spin-polarised): 10 s on 4 vCPUs (AMD EPYC).", "PBEsol+U single point (14 atoms, 144 k-points, spin-polarised): 13 s on 4 vCPUs (AMD EPYC).", "PBEsol+U single point with band energies, 2 runs (14 atoms, 144 k-points, spin-polarised): 7 s (bands at 32 k-points) and 12 s (bands at 57 k-points) on 16 vCPUs (AMD EPYC).", "PBEsol+U single point with band energies (14 atoms, 144 k-points, bands at 10 k-points, spin-polarised): 21 s on 4 vCPUs (AMD EPYC).", "PBEsol+U DFPT permittivity and Born charges with their ground state (14 atoms, 8 k-points, spin-polarised): 54 s on 4 vCPUs (AMD EPYC).", "PBEsol+U DFPT permittivity and Born charges with their ground state (14 atoms, 60 k-points, further k-points of its own for the field's response, spin-polarised): 29 s on 16 vCPUs (AMD EPYC).", "Together these used 2.2 vCPU-hours."]}}